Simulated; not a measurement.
{"formula": "Ba2LaRu0.75Bi0.25O6", "space_group": "P-1", "property": "random alloy", "of": {"alloy": "Ba2LaRu1-xBixO6", "x": 0.25}, "method": {"name": "r²SCAN on a special quasirandom cell of 120 atoms, at 0 K and without the entropy of mixing; the gap is HSE06's without spin–orbit coupling, from that cell's highest filled level to its lowest empty one", "program": "The DFT code, and icet 4.0 for the arrangement", "known_error": "In our one test on a magnet of a 4d or 5d metal HSE06's gap was about 2 eV wider than the measured one, and in 44 magnetic insulators of 3d metals it missed by 0.7 eV on average."}, "notes": ["The gap is that of one small arrangement, whose outermost levels may lie on a few atoms, so it can differ in a larger cell.", "In our tests two codes' mixing energies differed by up to 1.3 meV per atom, which here would be 0.07 eV in the interaction parameter.", "Without a U, r²SCAN's gap in a compound with moments on an open d shell can be several times too narrow, or missing.", "r²SCAN can choose the wrong magnetic order for an end member, or give one to a crystal that really has none.", "Spin–orbit coupling is left out, though it is strong on Ru, and can change or remove the moments, and with them the order and any gap.", "The cell holds only 3 Bi atoms, so it is a rough stand-in for a random alloy.", "The distances are means over each shared site's 6 nearest atoms."], "values": {"band_gap_eV": 2.6, "mixing_energy_meV_per_atom": 4.4, "interaction_parameter_eV_per_shared_site": 0.232, "formation_energy_eV_per_atom": -2.637, "net_spin_moment_μB_per_atom": null, "mean_sizes_of_spin_moments_in_atomic_spheres_μB": {"Ru": 1.61, "O": 0.08}, "density_g_per_cm3": 6.62, "volume_Å3_per_atom": 16.0, "volume_above_vegards_law_percent": -0.1, "mean_nearest_neighbour_distances_Å": {"Ru–O": 1.97, "Bi–O": 2.09}}, "structure": {"cell": {"a": 6.056, "b": 6.072, "c": 6.09, "alpha": 60.46, "beta": 60.69, "gamma": 60.26}, "sites": [["Ba", "2i", 0.248, 0.2498, 0.2559], ["La", "1a", 0, 0, 0], [{"Ru": 0.75, "Bi": 0.25}, "1h", 0.5, 0.5, 0.5], ["O", "2i", 0.2332, 0.3086, 0.7051], ["O", "2i", 0.2516, 0.7707, 0.6871], ["O", "2i", 0.3289, 0.7247, 0.2148]], "relaxed_in": "r²SCAN", "starting_structure": "one between the relaxed Ba2LaRuO6 and Ba2LaBiO6, both begun in the structure of Ba2LaRuO6, which is a measured one from the Crystallography Open Database"}, "ground_state": {"method": "r²SCAN", "program": "dft", "energy_above_hull_meV_per_atom": 4}, "notes_on_the_results": {"notes": ["The cell's spins were started in the antiferromagnetic order that was found for Ba2LaRuO6. No other start was tried, so a lower state may exist, and a real alloy's spins may be disordered. The mixing energy is taken from each end member's own lowest state, which for Ba2LaBiO6 has no moments.", "The cell's net moment of 0.03 μB per atom doesn't count as a value, since it depends on how this one arrangement shares the atoms between the two directions of spin.", "The structure is the supercell's average, in Ba2LaRuO6's symmetry, and the atoms lie up to 0.22 Å from its sites. A learned potential took the relaxation's first steps, and DFT finished it.", "The formation energy is relative to bcc Ba, double hcp La, rhombohedral Bi, hcp Ru and O₂ molecules."]}, "run_times": {"this_property": ["r²SCAN single point, 3 runs (10 atoms, 4×4×4 k-mesh): from 8 s (light settings) to 14 s (spin-polarised) on 4 vCPUs (AMD EPYC), summing to 34 s.", "r²SCAN single point, 6 runs (20 atoms, 32 k-points, spin-polarised, light settings): 5 to 10 s each on 16 vCPUs (AMD EPYC), summing to 44 s.", "r²SCAN relaxation, 4 runs (spin-polarised): from 17 s (10 atoms, 6×6×6 k-mesh, 2 steps) to 26 s (10 atoms, 5×5×5 k-mesh, 9 steps) on 16 vCPUs (AMD EPYC), summing to 86 s.", "r²SCAN single point with band energies, 2 runs (20 atoms, 108 k-points, spin-polarised): 24 s (bands at 61 k-points) and 45 s (bands at 140 k-points) on 16 vCPUs (AMD EPYC).", "The learned potential PET-MAD, first guess at the structure, which DFT may not use (10 atoms): 15 s on 4 vCPUs (Intel Xeon).", "r²SCAN single point, 2 runs (10 atoms, spin-polarised): 21 s (4×4×4 k-mesh) and 22 s (60 k-points) on 4 vCPUs (Intel Xeon).", "r²SCAN single point (120 atoms, 18 k-points, spin-polarised): 9.8 min on 16 vCPUs (Intel Xeon).", "r²SCAN relaxation, 3 runs: from 5 s (10 atoms, 60 k-points, 6 steps) to 3.4 min (120 atoms, 8 k-points, spin-polarised, 5 steps) on 16 vCPUs, summing to 3.6 min.", "r²SCAN relaxation (10 atoms, 48 k-points, 5 steps): 12 s on 4 vCPUs (AMD EPYC).", "r²SCAN single point with band energies, 4 runs: from 14 s (10 atoms, 60 k-points, bands at 228 k-points) to 22 min (120 atoms, 18 k-points, bands at 60 k-points, spin-polarised) on 16 vCPUs, summing to 37 min.", "r²SCAN single point with band energies (10 atoms, 60 k-points, bands at 60 k-points): 9 s on 4 vCPUs (AMD EPYC).", "The learned potential PET-OMat, relaxations of the shaken end members, with the choice of their supercell (120 atoms): 2.0 min on 4 vCPUs (AMD EPYC).", "icet and the learned potential PET-OMat, search for a special quasirandom structure, and its relaxation to start DFT from (120 atoms): 79 s on 4 vCPUs (AMD EPYC).", "HSE06 single point with band energies (120 atoms, 4 k-points, bands at 2 k-points, spin-polarised): 8.4 min on 32 vCPUs (Intel Xeon).", "Together these used 19 vCPU-hours.", "Its runs, timed or not, include those on its pure end members."]}}